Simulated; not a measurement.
{"formula": "CuV2Te2O10", "space_group": "P-1", "property": "Bader charges", "method": {"name": "r²SCAN+U (U = 3 eV on Cu and 1 eV on V), with Bader's analysis of the density", "program": "our DFT code", "known_error": "In our tests on over 100 crystals, our DFT code's and VASP's mean charges of an element differed by 0.01 e in the median, and by about 0.3 e at most, in perchlorates, where our DFT code's match a calculation with all the electrons."}, "notes": ["Sites are numbered by element in the order of the structure's list, and are given only where an element's atoms differ by 0.05 e or more.", "A Bader charge is not an oxidation state: in a salt it's usually smaller, and in an alloy it also counts how the atoms share the space.", "Our own script averages the atoms' charges, and gives any maximum of the density on a bond between two like atoms of a non-metal or metalloid to those atoms.", "The values leave out spin–orbit coupling.", "The remaining notes are on the crystal's structure and ground state.", "In our tests on ten oxides and oxychlorides of divalent Cu, the gap in r²SCAN with a U missed measured ones by 0.4 eV on average, and was from 1.0 too narrow to 0.4 too wide.", "r²SCAN+U can choose the wrong magnetic order, or give one to a crystal that really has none."], "structure": {"cell": {"a": 4.848, "b": 6.41, "c": 6.406, "alpha": 85.56, "beta": 71.43, "gamma": 71.41}, "sites": [["Cu", "1a", 0, 0, 0], ["V", "2i", 0.3583, 0.3686, 0.882], ["Te", "2i", 0.2822, 0.216, 0.4084], ["O", "2i", 0.0435, 0.2856, 0.0248], ["O", "2i", 0.2778, 0.4145, 0.6169], ["O", "2i", 0.2964, 0.9563, 0.6678], ["O", "2i", 0.3555, 0.8592, 0.1743], ["O", "2i", 0.4054, 0.4203, 0.1728]], "relaxed_in": "r²SCAN+U (U = 3 eV on Cu and 1 eV on V)", "starting_structure": "a calculated one from the Open Quantum Materials Database"}, "values": {"mean_charges_e": {"Cu": 1.34, "V": 2.34, "Te": 2.48, "O": -1.1}, "charges_of_unlike_sites_e": {"O1": -1.04, "O2": -1.15, "O3": -1.19, "O4": -0.91, "O5": -1.2}, "mean_basin_volumes_Å3": {"Cu": 9.1, "V": 6.5, "Te": 15.9, "O": 12.5}}, "ground_state": {"method": "r²SCAN+U", "program": "our DFT code", "energy_above_hull_meV_per_atom": 0, "magnetic_order": "antiferromagnetic"}, "run_times": {"this_property": ["Our DFT code, r²SCAN+U single point with Bader charges (30 atoms, 120 k-points, spin-polarised): 72 s on 16 vCPUs (AMD EPYC)."]}}